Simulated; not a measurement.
{"formula": "BaTiO3", "space_group": "P6_3/mmc", "property": "surface energy and band edges", "of": {"face": "(1 1 -2 6)", "terminations": ["half a plane of Ba, with BaO3 at 0.15 Å beneath it as cut", "half a plane of Ba, with Ti3O6 at 0.75 Å beneath it as cut"]}, "method": {"name": "r²SCAN on a slab", "program": "dft"}, "notes": ["The cut leaves half of one plane on each side, and a face that ends in a whole plane can have very different values.", "The cut breaks 27.3 Ba–O (2.81 to 2.99 Å) and 8.2 Ti–O (1.95 to 2.00 Å) bonds per nm², for the two new faces together.", "The slab's two sides differ, so its energy and stress are their means, and any pair of numbers is in the order of the terminations.", "The slab is bare and stoichiometric. A learned potential (PET-OMat) chose its cut.", "The remaining notes are on the crystal's structure and ground state.", "The crystal lies 8 meV per atom above another structure of this formula, a measured one (COD 9016624) in space group R3m.", "A real form can lie above another if it is made at high pressure or temperature. DFT can also misrank two forms, as r²SCAN puts rutile above anatase, and hcp Co above bcc.", "The gap in r²SCAN is typically 20 to 30% too narrow, by our tests."], "caution": "Some of these results are doubtful; see the notes after them.", "values": {"mean_surface_energy_J_per_m2": null, "ionisation_energy_eV": null, "electron_affinity_eV": null}, "structure": {"cell": {"a": 5.727, "c": 13.954}, "sites": [["Ba", "2b", 0, 0, 0.25], ["Ba", "4f", "1/3", "2/3", 0.097], ["Ti", "2a", 0, 0, 0], ["Ti", "4f", "1/3", "2/3", 0.6537], ["O", "6h", 0.5179, 0.0358, 0.25], ["O", "12k", 0.1652, 0.3304, 0.5806]], "relaxed_in": "r²SCAN", "starting_structure": "a measured one from the Crystallography Open Database", "slab": {"atoms": 270, "thickness_A": 16.2, "surface_cell": {"a": 9.92, "b": 22.13, "gamma": 90.0}}}, "ground_state": {"method": "r²SCAN", "program": "dft", "energy_above_hull_meV_per_atom": 8, "magnetic_order": "none"}, "notes_on_the_results": {"notes": ["As cut, the slab has an electric field inside, from a polar cut or from charge that passes between its sides, and it wasn't relaxed. Another termination of this face needn't have one. Such a field tilts a slab's levels, and makes its energy depend on its thickness. So its figures are unreliable, and none is given as a value."], "on_the_method": {"known_error": "None applies, since it gives no value."}}, "run_times": {"this_property": ["The learned potential PET-OMat, first guess at the structure, which DFT may not use (30 atoms): 10 s on 4 vCPUs (Intel Xeon).", "The learned potential PET-OMat, screening and relaxations of candidate slabs, 7 runs: from 14 s (at most 128 atoms) to 6.7 min (at most 200 atoms, 5 faces) on 16 vCPUs, summing to 23 min.", "r²SCAN single point, 25 runs: from 16 s (90 atoms, 3 k-points, cell with vacuum) to 15 min (150 atoms, 40 k-points, cell with vacuum) on 16 vCPUs (AMD EPYC), summing to 92 min.", "r²SCAN single point, 4 runs (30 atoms): from 17 s (40 k-points) to 35 s (48 k-points) on 4 vCPUs (AMD EPYC), summing to 1.8 min.", "r²SCAN single point, 2 runs (270 atoms, 18 k-points, cell with vacuum): 17 to 21 min each on 32 vCPUs (Intel Xeon).", "r²SCAN relaxation in a fixed cell, 8 runs (cell with vacuum): from 28 s (90 atoms, 6 k-points, 6 steps) to 3.0 min (150 atoms, 6 k-points, 10 steps) on 16 vCPUs (AMD EPYC), summing to 12 min.", "r²SCAN single point with band energies, 4 runs (150 atoms, 8 k-points, bands at 18 k-points, cell with vacuum): 2.7 to 5.3 min each on 16 vCPUs (AMD EPYC), summing to 16 min.", "r²SCAN single point with band energies (30 atoms, 32 k-points, bands at 1 k-point): 17 s on 4 vCPUs (AMD EPYC).", "HSE06 single point (30 atoms, 32 k-points): 21 s on 16 vCPUs (AMD EPYC).", "HSE06 single point, 4 runs (90 atoms, 3 k-points, cell with vacuum): 2.0 to 3.2 min each on 16 vCPUs (AMD EPYC), summing to 9.8 min.", "Together these used 61 vCPU-hours.", "These runs were for 9 cuts of its faces together."]}}